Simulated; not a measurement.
{"formula": "NaInNpCl6", "space_group": "P-31c", "property": "Bader charges", "method": {"name": "r²SCAN+U (U = 1 eV on Np), with Bader's analysis of the density", "program": "our DFT code", "known_error": "In our tests on over 100 crystals, our DFT code's and VASP's mean charges of an element differed by 0.01 e in the median, and by about 0.3 e at most, in perchlorates, where our DFT code's match a calculation with all the electrons."}, "notes": ["A Bader charge is not an oxidation state: in a salt it's usually smaller, and in an alloy it also counts how the atoms share the space.", "Our own script averages the atoms' charges, and gives any maximum of the density on a bond between two like atoms of a non-metal or metalloid to those atoms.", "The values leave out spin–orbit coupling.", "The remaining notes are on the crystal's structure and ground state.", "The ground state's moments on neptunium are the spins alone, without the orbital moments that spin–orbit coupling brings. The real moments on neptunium, and their order, may be quite different, or they may vanish.", "r²SCAN+U can choose the wrong magnetic order, or give one to a crystal that really has none."], "caution": "The crystal's structure or ground state is in some doubt; see the notes after the results.", "structure": {"cell": {"a": 7.087, "c": 13.314}, "sites": [["Na", "2c", "1/3", "2/3", 0.25], ["In", "2b", 0, 0, 0], ["Np", "2d", "2/3", "1/3", 0.25], ["Cl", "12i", 0.0195, 0.3737, 0.6375]], "relaxed_in": "r²SCAN+U (U = 1 eV on Np)", "starting_structure": "a calculated one from the Alexandria database"}, "values": {"mean_charges_e": {"Na": 0.89, "In": 0.87, "Np": 2.36, "Cl": -0.69}, "mean_basin_volumes_Å3": {"Na": 9.4, "In": 32.4, "Np": 18.5, "Cl": 36.3}}, "ground_state": {"method": "r²SCAN+U", "program": "our DFT code", "energy_above_hull_meV_per_atom": 120, "magnetic_order": "ferromagnetic", "kind_of_order_is_decided_in_this_method": false}, "notes_on_the_results": {"notes": ["The basins leave out 4% of the cell, where the density is under 0.001 electrons per bohr³.", "The remaining notes are on the crystal's structure and ground state.", "The magnetic order is undecided, since the lowest states are too close to rank with confidence. The spins lie 7.1 Å or more apart and hardly couple, so they would be paramagnetic at all but the lowest temperatures."]}, "run_times": {"this_property": ["Our DFT code, r²SCAN+U single point with Bader charges (18 atoms, 75 k-points, spin-polarised): 37 s on 16 vCPUs (AMD EPYC)."]}}